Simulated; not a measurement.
{"series": "Films of HfNi2Si2 (ThCr2Si2 type) with diffuse faces", "what_changes": "the face and the current's direction", "about": "These values are gathered from the members' own records, and the series may have further members that aren't given here. A pair of members is compared in the methods that have both. The methods disagree on it if two put it in opposite orders, each by more than any stated margin, and it's otherwise too close to tell if one is within that margin. Signs are counted likewise. A percentage is null where the mean size is within the margin. Agreement between methods doesn't show that they're right.", "quantities": [{"quantity": "the resistivity at 10 nm and 295 K, in µΩ cm", "methods_and_checks": ["Plane-wave PAW DFT, on perfect crystals, each at its functional's own 0 K lattice. Each film or square line is a flawless single crystal at 295 K, with the bulk's bands, and with walls that are assumed to scatter every electron diffusely. Grain boundaries, liners, surface states and confinement are left out, so the narrowest widths only show that model's limit. It's solved in the relaxation-time approximation, in which each state takes the transport time of the nearest patch of the Fermi surface in the bulk's full Boltzmann solution for scattering by phonons. A mean is over 192 evenly spread orientations, as for long grains in series. This model passed its lab check on elemental metals' films. With diffuse faces the main method differed from 16 measured rises in resistivity of thin single-crystal films, of 6 elemental metals and nearly all from one laboratory, by 39% on average (12 too low), where our limit for passing is 50%, and gave about half of the one magnet's. It differed from 12 less certain values by a factor of 1.5 on average. An earlier study of this model missed a stricter limit on more films. Lines are unchecked. No compound has a firm check. The indices count a conventional cell whose a, b and c are 3.72, 3.72 and 9.63 Å."], "members": [{"member": "(001), with the current along [100]", "r²SCAN": 22.3, "PBEsol": 21.7, "RPBE": 23.8, "r²SCAN with spin–orbit coupling": 22.4}, {"member": "(001), with the current at right angles to [100]", "r²SCAN": 22.3, "PBEsol": 21.7, "RPBE": 23.8, "r²SCAN with spin–orbit coupling": 22.4}, {"member": "(100), with the current along [010]", "r²SCAN": 21.3, "PBEsol": 20.9, "RPBE": 22.8, "r²SCAN with spin–orbit coupling": 21.5}, {"member": "(100), with the current at right angles to [010]", "r²SCAN": 11.1, "PBEsol": 11.3, "RPBE": 12.1, "r²SCAN with spin–orbit coupling": 11.3}, {"member": "(110), with the current along [1-10]", "r²SCAN": 19.6, "PBEsol": 19.2, "RPBE": 21.2, "r²SCAN with spin–orbit coupling": 19.8}, {"member": "(110), with the current at right angles to [1-10]", "r²SCAN": 11.8, "PBEsol": 11.9, "RPBE": 12.8, "r²SCAN with spin–orbit coupling": 12.0}, {"member": "(101), with the current along [010]", "r²SCAN": 22.5, "PBEsol": 22.1, "RPBE": 24.0, "r²SCAN with spin–orbit coupling": 22.7}, {"member": "(101), with the current at right angles to [010]", "r²SCAN": 12.6, "PBEsol": 12.7, "RPBE": 13.7, "r²SCAN with spin–orbit coupling": 12.8}, {"member": "(111), with the current along [1-10]", "r²SCAN": 19.5, "PBEsol": 19.1, "RPBE": 21.1, "r²SCAN with spin–orbit coupling": 19.7}, {"member": "(111), with the current at right angles to [1-10]", "r²SCAN": 11.9, "PBEsol": 12.0, "RPBE": 12.9, "r²SCAN with spin–orbit coupling": 12.1}], "agreement": {"margin": 0.2, "all methods": {"on_each_member's_sign": {"agree": 10, "disagree": 0}, "on_each_pair's_order": {"agree": 40, "disagree": 0, "too_close_to_tell": 5}}, "PBEsol against r²SCAN": {"on_each_member's_sign": {"agree": 10, "disagree": 0}, "on_each_pair's_order": {"agree": 40, "disagree": 0, "too_close_to_tell": 5}, "mean_difference": -0.23, "mean_absolute_difference_as_percent_of_the_mean_size": 1.9, "mean_absolute_difference_in_changes_between_members_as_percent_of_their_mean_size": 6.3}, "RPBE against r²SCAN": {"on_each_member's_sign": {"agree": 10, "disagree": 0}, "on_each_pair's_order": {"agree": 40, "disagree": 0, "too_close_to_tell": 5}, "mean_difference": 1.33, "mean_absolute_difference_as_percent_of_the_mean_size": 7.6, "mean_absolute_difference_in_changes_between_members_as_percent_of_their_mean_size": 5.2}, "r²SCAN with spin–orbit coupling against r²SCAN": {"on_each_member's_sign": {"agree": 10, "disagree": 0}, "on_each_pair's_order": {"agree": 40, "disagree": 0, "too_close_to_tell": 5}, "mean_difference": 0.18, "mean_absolute_difference_as_percent_of_the_mean_size": 1.0, "mean_absolute_difference_in_changes_between_members_as_percent_of_their_mean_size": 0.6}}}]}